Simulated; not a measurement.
{"formula": "Li2Mn3SnO8", "space_group": "Cmc2_1", "property": "magnetic ordering temperature, exchange couplings and magnons", "method": {"name": "r²SCAN+U (U = 1.7 eV on Mn) fit to collinear orders' energies, with a classical Monte Carlo", "program": "The DFT code and UppASD 6.0.2", "known_error": "On oxides and fluorides with a U it was mostly too low, and came within a quarter of the measured ordering temperature for 7 of 9 in our first test but only 1 of 11 in a second, where it gave 0.1 to 2 times the measured one, and it was far too high for a ferromagnetic iodide."}, "notes": ["These values belong to the calculated collinear order, which may well not be the real one, and another order would have others.", "The couplings are from the energies of collinear orders, with the relaxed crystal held. 23 runs were made, in cells of up to 56 atoms. The k-meshes have 16 to 32 points.", "The model leaves out anisotropy, which can hold a collinear order against a small gain.", "The Curie–Weiss temperature is much rougher than an ordering temperature, and can have the wrong sign where couplings compete.", "A coupling's neighbours are the number of such pairs that an atom of its first site has, on average.", "With a U the couplings and magnons may still be too strong. Classical spins order too low, which can hide that in the temperature.", "An element's sites are numbered as they come in the structure.", "The values leave out spin–orbit coupling.", "The remaining notes are on the crystal's structure and ground state.", "In our tests on oxides, the gap in r²SCAN with a U missed measured ones by 0.5 eV on average, and was about as often too wide as too narrow.", "r²SCAN+U can choose the wrong magnetic order, or give one to a crystal that really has none."], "caution": "Some of these results are doubtful; see the notes after them.", "values": {"curie_temperature_K": null, "mean_field_temperature_K": null, "curie_weiss_temperature_K": -24, "model_keeps_the_order": false, "magnon_bandwidth_meV": null, "mean_spins_with_what_they_induce_μB": {"Mn1": 3.0, "Mn2": 4.0}, "chief_couplings": [{"pair": "Mn2–Mn2", "distance_Å": 2.83, "neighbours": 1, "spins": "opposed", "J_meV": -24.0}, {"pair": "Mn2–Mn2", "distance_Å": 2.9, "neighbours": 1, "spins": "opposed", "J_meV": -15.1}, {"pair": "Mn1–Mn2", "distance_Å": 2.94, "neighbours": 2, "spins": "half opposed", "J_meV": 7.0}, {"pair": "Mn1–Mn2", "distance_Å": 3.03, "neighbours": 2, "spins": "half opposed", "J_meV": 12.0}, {"pair": "Mn1–Mn2", "distance_Å": 5.12, "neighbours": 2, "spins": "half opposed", "J_meV": 0.9}, {"pair": "Mn1–Mn1", "distance_Å": 5.84, "neighbours": 4, "spins": "parallel", "J_meV": 1.2}]}, "structure": {"cell": {"a": 5.736, "b": 10.485, "c": 9.636}, "sites": [["Li", "4a", 0, 0.0118, 0], ["Li", "4a", 0, 0.3473, 0.0944], ["Mn", "4a", 0, 0.1718, 0.7771], ["Mn", "8b", 0.2469, 0.4179, 0.7766], ["Sn", "4a", 0, 0.3156, 0.5012], ["O", "4a", 0, 0.0072, 0.6875], ["O", "4a", 0, 0.1454, 0.3924], ["O", "4a", 0, 0.332, 0.8761], ["O", "4a", 0, 0.4718, 0.6501], ["O", "8b", 0.2222, 0.2403, 0.6529], ["O", "8b", 0.2361, 0.0993, 0.8958]], "relaxed_in": "r²SCAN+U (U = 1.7 eV on Mn)", "starting_structure": "a calculated one from the Alexandria database"}, "ground_state": {"method": "r²SCAN+U", "program": "dft", "energy_above_hull_meV_per_atom": 11, "magnetic_order": "ferrimagnetic", "kind_of_order_is_decided_in_this_method": false}, "notes_on_the_results": {"notes": ["They are fitted to E = −Σ J e·e over pairs of unit vectors, so a positive J favours parallel spins. There are 16 couplings, out to 6.0 Å, which take in those of longer bonds. Of the couplings, 10 are too small to tell from none, and taken as none. The fit has no separate term for 3 bonds within that reach, the shortest at 5.98 Å, so their couplings are either missing or taken in by others. The fit misses the energies by 0.87 meV per spin, where those energies span 40 meV per spin. With only 7 of the couplings it misses by 1.3, so the others may be standing in for something else, and the results are rough.", "All of one atom's couplings add up to: Mn1 +4.88, Mn2 +39.1 meV. In such a sum each counts as positive where it favours this order. In the model, parallel spins lie 13 meV per spin above this order, with the structure held.", "Cooled in UppASD, the model ends in a spiral or canted state, 2.1 meV per spin below this order. That gain is 13.0% of the cooled state's energy. In that state the Mn1–Mn2 pairs at 2.94 Å that are opposed in this order have a mean cosine of +0.14, and the Mn1–Mn2 pairs at 3.03 Å that are opposed in this order have a mean cosine of +0.42.", "In a classical Monte Carlo (UppASD) the cooled state orders at 18 K, against 151 K in mean field. Since that state isn't the collinear order that was calculated, neither of its temperatures is given as a value. Many other orders have almost the same energy, and the order in which the simulated sample began may only be frozen in, so the Monte Carlo's figure is an upper bound. In a ferrimagnet the Curie–Weiss temperature describes only the susceptibility far above the transition, and says little about the transition itself.", "With the same couplings, quantum spins that all had one S would have mean-field and Curie–Weiss temperatures (S + 1)/S times as large as these classical ones. But the model's moments differ in size, and if the real spins do too, no such factor holds.", "The remaining notes are on the crystal's structure and ground state.", "Learned potentials relaxed some other structures of this formula and put them higher, and DFT didn't calculate them, so one may still be lower.", "The magnetic order is undecided, since the lowest states are too close to rank with confidence."]}, "run_times": {"this_property": ["r²SCAN+U single point, 21 runs (spin-polarised): from 19 s (28 atoms, 32 k-points) to 67 s (56 atoms, 16 k-points) on 16 vCPUs (Intel Xeon), summing to 15 min.", "r²SCAN+U single point, 2 runs (28 atoms, 32 k-points, spin-polarised): 50 to 51 s each on 4 vCPUs (Intel Xeon).", "UppASD, classical Heisenberg Monte Carlo temperature scan with the model's ground state (6 spins and 20 couplings per cell, supercells of some thousands of spins): 2.6 min on 16 vCPUs (AMD EPYC).", "Together these used 4.7 vCPU-hours."]}}